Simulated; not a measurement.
{"formula": "C7H3NF2", "space_group": "P-1", "property": "Bader charges", "method": {"name": "r²SCAN+rVV10, with Bader's analysis of the density", "program": "our DFT code", "known_error": "In our tests on over 100 crystals, our DFT code's and VASP's mean charges of an element differed by 0.01 e in the median, and by about 0.3 e at most, in perchlorates, where our DFT code's match a calculation with all the electrons."}, "notes": ["Sites are numbered by element in the order of the structure's list, and are given only where an element's atoms differ by 0.05 e or more.", "A Bader charge is not an oxidation state: in a salt it's usually smaller, and in an alloy it also counts how the atoms share the space.", "Our own script averages the atoms' charges, and gives any maximum of the density on a bond between two like atoms of a non-metal or metalloid to those atoms.", "The remaining notes are on the crystal's structure and ground state.", "In a crystal of molecules, the gap in r²SCAN+rVV10 was typically 35 to 45% narrower than by G₀W₀ in our tests."], "structure": {"cell": {"a": 6.468, "b": 7.084, "c": 7.225, "alpha": 111.2, "beta": 105.17, "gamma": 100.83}, "sites": [["C", "2i", 0.2308, 0.2375, 0.2602], ["C", "2i", 0.2319, 0.4365, 0.3886], ["C", "2i", 0.2457, 0.2034, 0.0626], ["C", "2i", 0.248, 0.6039, 0.3283], ["C", "2i", 0.253, 0.807, 0.4664], ["C", "2i", 0.2584, 0.3631, 0.9933], ["C", "2i", 0.2601, 0.5605, 0.127], ["H", "2i", 0.219, 0.1142, 0.3154], ["H", "2i", 0.2467, 0.0489, 0.9587], ["H", "2i", 0.2667, 0.3335, 0.8383], ["N", "2i", 0.2587, 0.9734, 0.5809], ["F", "2i", 0.2206, 0.4769, 0.581], ["F", "2i", 0.2719, 0.7174, 0.0651]], "relaxed_in": "r²SCAN+rVV10", "starting_structure": "a measured one from the Crystallography Open Database"}, "values": {"mean_charges_e": {"C": 0.32, "H": 0.12, "N": -1.25, "F": -0.69}, "charges_of_unlike_sites_e": {"C1": 0.04, "C2": 0.53, "C3": 0.0, "C4": 0.15, "C5": 0.96, "C6": 0.04, "C7": 0.54}, "mean_basin_volumes_Å3": {"C": 9.8, "H": 5.9, "N": 22.2, "F": 15.4}}, "ground_state": {"method": "r²SCAN+rVV10", "program": "our DFT code", "energy_above_hull_meV_per_atom": 376, "magnetic_order": "none"}, "notes_on_the_results": {"notes": ["The remaining notes are on the crystal's structure and ground state.", "Its volume ends 8% smaller than in the measured structure from which it began. The calculation leaves out thermal and zero-point expansion."]}, "run_times": {"this_property": ["Our DFT code, r²SCAN+rVV10 single point with Bader charges (26 atoms, 150 k-points): 20 s on 16 vCPUs (AMD EPYC)."]}}